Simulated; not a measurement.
{"formula": "Ba4Zr3TiO12", "space_group": "P4/mmm", "property": "dielectric response", "method": {"name": "r²SCAN perturbation theory, at 0 K", "program": "dft", "known_error": "In our tests against measurements, in r²SCAN, electronic permittivities under 5, in transition metals' compounds, were typically 10% off (4 crystals)."}, "notes": ["The indices and the reflectance, at normal incidence, hold well below the gap and above the vibrations, and the polarisability is by Clausius and Mossotti's relation. A single permittivity is a mean over directions, and the single index and the reflectance follow from the mean electronic permittivity. The principal indices are listed lowest first, and the birefringence is their spread.", "Tensors have x along a and y in the plane of a and b, and a Born tensor is that of the atom at its site's listed position, with a row for each direction of the field. An element's sites are numbered in the structure's order.", "The listed frequencies are harmonic, at Γ and transverse, with each degenerate set given once, and a negative one is imaginary. Stability away from Γ wasn't calculated.", "The remaining notes are on the crystal's structure and ground state.", "The gap in r²SCAN is typically 20 to 30% too narrow, by our tests."], "structure": {"cell": {"a": 4.165, "c": 16.566}, "sites": [["Ba", "2g", 0, 0, 0.1278], ["Ba", "2g", 0, 0, 0.3831], ["Zr", "1c", 0.5, 0.5, 0], ["Zr", "2h", 0.5, 0.5, 0.2546], ["Ti", "1d", 0.5, 0.5, 0.5], ["O", "2e", 0, 0.5, 0.5], ["O", "2f", 0, 0.5, 0], ["O", "2h", 0.5, 0.5, 0.1276], ["O", "2h", 0.5, 0.5, 0.3836], ["O", "4i", 0, 0.5, 0.2544]], "relaxed_in": "r²SCAN", "starting_structure": "a calculated one from the Materials Project"}, "values": {"static_permittivity": null, "electronic_permittivity": 4.8, "ionic_permittivity": null, "refractive_index": 2.19, "principal_refractive_indices": [2.182, 2.194, 2.194], "birefringence": 0.012, "reflectance_below_the_gap": 0.139, "electronic_polarisability_Å3_per_formula_unit": 38.3, "static_permittivity_tensor": null, "electronic_permittivity_tensor": [[4.81, 0, 0], [0, 4.81, 0], [0, 0, 4.76]], "born_charges_e": [{"site": "Ba1", "mean": 2.77, "tensor": [[2.72, 0, 0], [0, 2.72, 0], [0, 0, 2.87]]}, {"site": "Ba2", "mean": 2.65, "tensor": [[2.71, 0, 0], [0, 2.71, 0], [0, 0, 2.53]]}, {"site": "Zr1", "mean": 6.16, "tensor": [[6.08, 0, 0], [0, 6.08, 0], [0, 0, 6.3]]}, {"site": "Zr2", "mean": 6.2, "tensor": [[6.13, 0, 0], [0, 6.13, 0], [0, 0, 6.33]]}, {"site": "Ti", "mean": 6.47, "tensor": [[6.68, 0, 0], [0, 6.68, 0], [0, 0, 6.05]]}, {"site": "O1", "mean": -3.05, "tensor": [[-5.26, 0, 0], [0, -2.22, 0], [0, 0, -1.67]]}, {"site": "O2", "mean": -2.97, "tensor": [[-4.79, 0, 0], [0, -1.98, 0], [0, 0, -2.13]]}, {"site": "O3", "mean": -2.99, "tensor": [[-2.02, 0, 0], [0, -2.02, 0], [0, 0, -4.92]]}, {"site": "O4", "mean": -2.98, "tensor": [[-1.99, 0, 0], [0, -1.99, 0], [0, 0, -4.96]]}, {"site": "O5", "mean": -2.97, "tensor": [[-4.83, 0, 0], [0, -1.97, 0], [0, 0, -2.11]]}], "infrared_active_frequencies_cm-1": [-324, 67, 104, 112, 118, 127, 157, 170, 197, 200, 207, 229, 250, 264, 418, 421, 480, 505, 510, 520, 720], "permittivity_that_each_adds": null, "other_optical_frequencies_cm-1": [66, 89, 112, 126, 140, 182, 188, 204, 205, 215, 254, 292, 320, 403, 513, 699, 711], "highest_polar_longitudinal_frequency_cm-1": 730}, "ground_state": {"method": "r²SCAN", "program": "dft", "energy_above_hull_meV_per_atom": 12, "magnetic_order": "none"}, "notes_on_the_results": {"notes": ["The static permittivity is too unsure to count as a result. A vibration at Γ is imaginary, at 324i cm⁻¹, so in r²SCAN the crystal would distort, unless zero-point motion or heat holds it. The ions' response holds only at a minimum. Moving the atoms along the vibration at 324i cm⁻¹ would lower the space group to Amm2 or Pmm2, or further, depending on how its components are combined. From the electrons and the real vibrations alone, the static permittivity would be 32.8 in the plane of a and b and 80.9 along c, with a mean of 48.8.", "The lowest optical vibration's kinetic energy is 52% O and 48% Ti, and the highest one's 85% O and 12% Ti.", "By site, the lowest vibration's kinetic energy is 48% Ti and 46% O1.", "The structure's symmetry forbids piezoelectricity."]}, "run_times": {"this_property": ["r²SCAN DFPT Γ-point phonons, permittivity and Born charges with their ground state (20 atoms, 50 k-points, 50-point k-mesh for the density and further k-points of its own for the field's response): 34 s on 16 vCPUs (AMD EPYC)."]}}